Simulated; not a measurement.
{"property": "how strain changes a point defect's energies", "host": "θ-phase CuAl2", "formula": "CuAl2", "defect": "Ga on a site of Al", "symbol": "Ga_Al", "method": "Plane-wave PAW DFT, in a supercell of 96 sites with 6×6×6 k-points, Methfessel–Paxton smearing of 0.2 eV and the defect's own symmetry, at 0 K and without vibrations, dispersion or spin–orbit coupling. It started on that site and was rattled and relaxed, and no other site was searched. PBEsol relaxed the atoms to 0.005 eV/Å without strain, and to 0.01 at each strain of the series. r²SCAN and RPBE each moved the atoms again, without strain. Each method has its own lattice and elastic constants, and its cutoff's middle is 390 eV in PBEsol, 450 eV in r²SCAN and 390 eV in RPBE. Each relaxed cell was searched for lower electronic states of that symmetry. A strained one starts from the unstrained structure and magnetic order, so another form may come lower under strain. Dipoles come from the stress less the perfect supercell's, averaged over the defect's own symmetry.", "known_error": "On about 4×4×4 k-points the main method (PBEsol, or RPBE in Fe, Co and Ni) missed 63 measured volumes of solutes and vacancies in elemental metals by just over 25% of their mean size on average, with every clear sign right, which narrowly fails a mark that was set beforehand. It was worst in iron and for both vacancies that were checked, whose contractions came out about twice the measured ones. No compound was checked. The series' departures from straight lines depend on the k-mesh, and are unsure.", "definitions": "Strain and stress are positive in tension. The conventional cell's a lies along x and its b in the plane of x and y, and tensors are listed as xx, yy, zz, yz, xz and xy. The elastic dipole is minus the formation energy's slope in the strain, with the atoms' chemical potentials fixed. The relaxation volume is that energy's slope in the pressure, where 1 Å³ is 6.24 meV/GPa. It's the crystal's change of volume at a fixed number of sites. An atom's listed neighbours are only its nearest, and may leave out bonds that are over about a tenth longer. Under biaxial strain the crystal is a film on the named plane with a free face, and under uniaxial stress a bar along the named direction with free sides, both by linear elasticity.", "notes": ["In this host the slopes under biaxial strain or uniaxial stress may depend on the k-mesh. In three of eight repeats on a finer k-mesh in non-cubic metals, a single defect's slope under biaxial strain or uniaxial stress moved by 12 to 17%, while its volume held."], "host_crystal": {"space_group": "I4/mcm", "a_b_c_Å": {"PBEsol": [5.999, 5.999, 4.818], "r²SCAN": [6.001, 6.001, 4.8], "RPBE": [6.107, 6.107, 4.913]}, "volume_per_atom_Å3": {"PBEsol": 14.45, "r²SCAN": 14.4, "RPBE": 15.27}, "bulk_modulus_GPa": {"PBEsol": 109, "r²SCAN": 114, "RPBE": 94}, "elastic_constants_in_PBEsol_GPa": {"C11": 186, "C12": 78, "C13": 65, "C33": 194, "C44": 33, "C66": 54}}, "structure_in_PBEsol": {"point_group_within_0.04_Å": "mm2", "in_words": "One Ga has 4 Cu at 2.58 Å, 1 Al at 2.65 Å and 2 Al at 2.87 Å, and lies on a site of Al, which in the perfect crystal has 5 neighbours at a mean 2.59 Å.", "nearest_atoms_Å": ["Ga 0.00 0.00 0.00", "Cu -0.94 2.07 1.20", "Cu -0.94 2.07 -1.20", "Cu 2.07 -0.94 -1.20", "Cu 2.07 -0.94 1.20", "Al -1.87 -1.87 0.00", "Al 1.11 1.11 2.40", "Al 1.11 1.11 -2.40"]}, "Bader_charges_and_volumes_in_PBEsol": "Ga -0.23 e and 17.1 Å³; the perfect host's Al +0.90 e and 11.9 Å³; the perfect host's Cu -1.81 e and 19.5 Å³", "elastic_dipole_eV": {"PBEsol": [0.2, 0.2, 0.3, 0.0, 0.0, -0.2], "r²SCAN": [0.4, 0.4, 0.5, 0.0, 0.0, -0.2], "RPBE": [0.6, 0.6, 0.7, 0.0, 0.0, -0.2]}, "relaxation_volume_Å3": {"PBEsol": 0.4, "r²SCAN": 0.6, "RPBE": 1.1}, "slopes_of_the_formation_energy": {"meV_per_%_of_biaxial_strain": {"(0 0 1)": {"PBEsol": -3, "r²SCAN": -5, "RPBE": -8}}, "meV_per_%_of_strain_under_uniaxial_stress": {"[1 0 0]": {"PBEsol": -1, "r²SCAN": -2, "RPBE": -3}}}, "agreement_of_the_methods": "Each of the defect's volumes and slopes has 3 methods. Of the 2 that aren't close to zero, they agree on every sign, and their range is a median 68% of the largest size.", "series_in_PBEsol": {"hydrostatic_pressure": {"volume_change_%": [-1.5, 0.0, 1.5], "pressure_GPa": [1.69, 0.0, -1.58], "defect": {"change_in_formation_energy_meV": [4, 0, -4], "mean_distance_from_Ga_to_its_4_nearest_Cu_Å": [2.562, 2.575, 2.587]}}, "biaxial_strain_on_(0 0 1)": {"strain_%": [-2.0, -1.0, 0.0, 1.0, 2.0], "stress_GPa": [-4.53, -2.26, 0.0, 2.13, 4.16], "volume_change_per_unit_strain": 1.33, "defect": {"change_in_formation_energy_meV": [5, 3, 0, -2, -4], "mean_distance_from_Ga_to_its_4_nearest_Cu_Å": [2.537, 2.557, 2.575, 2.592, 2.612]}}, "uniaxial_stress_along_[1 0 0]": {"strain_%": [-1.0, 0.0, 1.0], "stress_GPa": [-1.43, 0.0, 1.45], "volume_change_per_unit_strain": 0.44, "defect": {"change_in_formation_energy_meV": [1, 0, -1], "mean_distance_from_Ga_to_its_4_nearest_Cu_Å": [2.569, 2.575, 2.58]}}}, "run_times": ["PBEsol relaxation, in the DFT code (96 atoms): 12 s on 32 vCPUs (AMD EPYC).", "PBEsol relaxation and search for lower states of the perfect supercell, in the DFT code (96 atoms): 37 s on 32 vCPUs (AMD EPYC).", "PBEsol relaxation and search for lower states, in the DFT code (96 atoms): 161 s on 32 vCPUs (AMD EPYC).", "PBEsol relaxations and searches for lower states under strain of the perfect supercell, in the DFT code, 3 runs (96 atoms): 70 to 139 s each on 32 vCPUs (AMD EPYC).", "PBEsol relaxations and searches for lower states under strain, in the DFT code, 3 runs (96 atoms): 532 to 901 s each on 32 vCPUs (AMD EPYC, Intel Xeon).", "r²SCAN relaxation and search for lower states of the perfect supercell, in the DFT code (96 atoms): 51 s on 32 vCPUs (AMD EPYC).", "r²SCAN relaxation and search for lower states, in the DFT code (96 atoms): 685 s on 32 vCPUs (AMD EPYC).", "RPBE relaxation and search for lower states of the perfect supercell, in the DFT code (96 atoms): 33 s on 32 vCPUs (AMD EPYC).", "RPBE relaxation and search for lower states, in the DFT code (96 atoms): 528 s on 32 vCPUs (Intel Xeon)."]}